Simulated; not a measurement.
{"material": "amorphous SiO₂/largely crystalline HfO₂ with an oxide layer of La, at 10.9×10¹⁴ cations/cm²", "family": "thinner and thicker dipole layers between amorphous silica and largely crystalline hafnia", "design": {"dopant": "La", "codopant": null, "share": 50, "cations": 12}, "added_cations_1e14_per_cm2": {"La": 10.88}, "method": "Learned potentials made this structure. NEP89 quenched the two films, and PET-MAD relaxed them, and then, with every mass set to 25 u, melted the middle of the stack at 5000 K, held it at 3200 K for 4.5 ps, cooled it to 1400 K in 9 ps and then to 100 K, and relaxed it. r²SCAN at 500 eV (PAW, Γ point, dipole correction) then relaxed it for up to 12 steps, towards 0.12 eV/Å. Atoms tagged 0 stayed where the potentials put them, and those tagged 2 moved as one body. The undoped stacks' and crystalline oxides' values were calculated beforehand in the DFT code, with the same PAW files. A threshold shift is the vacuum step of a blank, which is the same stack with a layer of HfO₂, less this stack's. The blank's layer has as many cations as this one. What HSE06 adds to the blank is taken from a blank with eight. No cell was tested for whether bonds still join the silica to the hafnia.", "check_against_measurements": "At this dose the method failed its check. With La, Al and Y, mean shifts from the blank were 0.37 V off, where predicting no shift gives 0.29, though the three came out in the measured order. From the stack with no layer, which wasn't the check's zero, they were 0.20 V off. The measured values were interpolated or scaled from other doses, and the other elements and quantities are unchecked at this one. Measured with La alone, in other stacks: −55 mV for each 10¹⁴/cm² (Suarez-Segovia et al., IEEE Electron Device Letters), and −0.35 V from a cap of unknown dose (Sato et al., VLSI Symposium 2008).", "limits": "There is no silicon channel, gate metal or fixed charge, and the layer was put at the interface by hand. The potentials have no explicit long-range electrostatics. PET-MAD's energies favour large dipoles more than r²SCAN's do, so it probably exaggerates differences between layers. The slab's free faces can set its gap. The melt's height is fixed by an assumed volume for each oxide, which the added thickness mostly repeats.", "note": "This is one small glass. Its step scatters from glass to glass by 0.6 to 1.2 V, depending on the layer, so only the mean of many is a prediction. A state's shares are as the DFT code divides it among the atoms, and another division would give other shares.", "zero_of_the_shifts": "The blank only adds HfO₂ to HfO₂, which should shift nothing, yet its vacuum step lies 0.41 ± 0.05 V from that of the stack with no layer, for an unknown cause. So the zero of these shifts is unsure by about that much, and those from the blank were mostly more negative than the measured ones.", "threshold_shift_of_all_cells_V": {"mean": -0.911, "standard_error": 0.063, "cells": 128, "mean_from_the_stack_with_no_layer": -0.501}, "r2SCAN": {"vacuum_step_hafnia_less_silica_eV": 0.409, "slab_gap_eV": 3.225, "highest_filled_state_shares": {"Si": 0.0, "O": 0.96, "Hf": 0.04, "La": 0.0}, "lowest_empty_state_shares": {"Si": 0.01, "O": 0.18, "Hf": 0.0, "La": 0.8}, "threshold_shift_V": -1.455, "largest_force_left_eV_per_angstrom": 0.315, "dopants": {"La": {"effective_coordination_number": 5.29, "oxygen_bond_angstrom": 2.425, "share_of_its_oxygens_on_Si": 0.59, "share_of_its_oxygens_on_Hf": 0.43}}, "Si_O_Si_bridges": 35, "oxygens_on_one_Si": 26, "O_O_bonds": 0}, "structure_from_the_learned_potentials": {"cell_angstrom": [10.5, 10.5, 31.0], "elements": "Si O O Si Si Si Si O O Si Si O Si O O O O O O Si O O Si O O O O Si O Si O Si O O O O O O Si O O O Si O Si O Si Si O Si O Si Si O O Si O O O O O O O Si O Si O O O O O O O O O Hf Hf Hf O O O Hf O Hf O Hf O Hf Hf Hf O O O Hf O O Hf Hf O O Hf Hf O O O Hf O O Hf O O Hf O O O O O Hf Hf O O Hf O O Hf O O Hf Hf O O O O O O O O O O O Hf O O O La La O O O O La O O La La La O La O La O O O La La O La O O O La O O O", "tags": "000110000011010101110110011001011111011101001111100011011110010010101010121212222212222122112112112121211122111211212122112212222111211211211122111111111111111111111111111111", "positions_angstrom": [[0.76, 0.581, 5.993], [4.452, 4.374, 8.159], [8.65, 3.185, 6.882], [10.439, 5.163, 13.682], [3.944, 5.688, 11.237], [4.683, 7.5, 6.692], [5.706, 1.906, 6.086], [0.191, 9.733, 6.7], [2.17, 0.05, 5.341], [8.631, 1.666, 6.293], [6.948, 5.754, 10.581], [5.948, 9.377, 12.019], [9.533, 9.768, 7.842], [5.459, 6.166, 11.065], [4.379, 6.017, 6.08], [9.637, 1.241, 11.466], [1.183, 1.844, 6.918], [3.286, 8.86, 12.638], [8.608, 6.208, 17.269], [1.903, 3.176, 14.487], [5.341, 3.475, 5.821], [5.575, 10.234, 9.576], [8.163, 7.651, 17.994], [3.704, 10.429, 7.596], [3.813, 7.754, 8.048], [6.368, 1.491, 11.463], [8.084, 6.149, 11.658], [9.352, 4.511, 7.486], [2.787, 3.875, 6.182], [2.598, 9.867, 11.497], [4.206, 8.718, 5.702], [3.612, 10.304, 18.621], [10.193, 10.072, 9.299], [6.953, 8.409, 17.219], [8.384, 1.08, 16.79], [10.478, 6.741, 13.292], [7.197, 1.58, 5.543], [2.956, 9.204, 10.054], [3.617, 3.448, 9.216], [7.984, 10.297, 10.4], [8.646, 0.603, 7.536], [6.922, 4.193, 10.226], [1.56, 3.396, 7.13], [2.054, 3.38, 8.675], [2.671, 7.796, 9.249], [2.86, 2.69, 15.646], [4.42, 6.286, 14.137], [4.836, 9.048, 13.189], [1.118, 7.525, 8.998], [7.62, 7.162, 7.841], [9.89, 1.242, 5.3], [4.726, 0.668, 8.626], [6.479, 10.464, 10.934], [0.829, 7.273, 16.696], [8.622, 8.436, 7.838], [9.737, 10.129, 10.904], [7.248, 6.788, 9.345], [3.955, 1.88, 9.444], [3.678, 4.137, 10.687], [9.582, 4.357, 9.082], [0.354, 4.46, 6.851], [3.576, 5.852, 12.782], [4.675, 0.869, 5.366], [4.265, 4.461, 6.535], [4.325, 0.901, 17.681], [3.661, 10.243, 5.97], [2.959, 6.587, 10.346], [8.454, 5.859, 7.257], [3.407, 6.885, 15.202], [5.608, 1.663, 7.703], [0.075, 4.395, 12.25], [6.298, 7.531, 6.954], [2.323, 4.929, 21.839], [6.601, 1.495, 25.698], [7.417, 2.98, 19.892], [5.163, 1.494, 24.172], [9.893, 0.205, 17.712], [10.419, 4.99, 24.168], [6.276, 10.243, 23.885], [9.046, 4.988, 25.636], [3.75, 6.75, 23.693], [10.413, 1.494, 24.169], [0.178, 10.25, 15.919], [5.161, 8.495, 24.178], [3.748, 10.247, 23.69], [7.749, 10.242, 25.27], [9.008, 3.234, 23.685], [3.498, 6.654, 21.512], [7.751, 6.742, 25.27], [7.752, 3.239, 25.268], [2.456, 8.499, 21.486], [1.001, 10.178, 11.562], [3.79, 8.499, 25.65], [10.478, 5.592, 16.656], [10.169, 5.014, 22.052], [9.002, 6.744, 23.686], [6.248, 1.483, 20.459], [8.842, 10.215, 21.555], [1.349, 8.494, 25.697], [2.336, 1.462, 21.828], [2.499, 6.744, 25.275], [8.712, 3.285, 21.556], [6.284, 3.242, 23.877], [10.138, 1.436, 22.016], [10.127, 6.498, 19.955], [3.509, 3.23, 21.599], [1.035, 3.242, 23.877], [6.607, 4.99, 25.698], [0.867, 1.598, 20.289], [7.627, 8.427, 21.798], [10.127, 3.249, 20.153], [2.5, 3.242, 25.271], [1.148, 4.665, 14.789], [7.298, 10.275, 19.993], [1.028, 6.744, 23.884], [4.952, 8.653, 22.073], [1.026, 10.245, 23.884], [0.922, 4.921, 20.286], [2.496, 10.245, 25.274], [9.042, 8.494, 25.64], [2.819, 3.254, 13.145], [6.176, 8.536, 20.441], [3.792, 1.494, 25.646], [3.757, 3.24, 23.689], [8.902, 6.756, 21.54], [6.276, 6.745, 23.886], [1.355, 4.991, 25.697], [10.413, 8.495, 24.17], [5.168, 4.991, 24.173], [0.765, 1.53, 18.178], [9.417, 8.686, 18.111], [10.127, 8.53, 21.948], [8.998, 10.245, 23.683], [4.84, 4.937, 21.939], [4.914, 1.39, 22.024], [6.602, 8.493, 25.7], [10.088, 10.469, 19.898], [7.881, 9.708, 14.426], [1.349, 1.497, 25.699], [7.708, 5.101, 21.473], [3.446, 10.228, 21.642], [2.314, 6.392, 19.835], [3.795, 4.993, 25.642], [9.042, 1.489, 25.643], [4.859, 2.053, 13.328], [8.158, 2.431, 9.936], [2.184, 3.229, 19.969], [5.362, 4.246, 17.522], [6.519, 2.106, 14.913], [9.219, 5.002, 14.792], [1.05, 8.29, 19.556], [9.453, 8.685, 11.635], [0.704, 2.183, 13.985], [6.324, 10.427, 16.264], [3.242, 3.175, 17.86], [10.346, 6.493, 10.727], [3.027, 9.06, 17.783], [9.228, 0.993, 14.533], [4.933, 6.975, 20.091], [6.115, 4.967, 19.745], [5.414, 7.608, 13.715], [4.745, 10.054, 19.854], [3.265, 0.803, 11.837], [2.116, 8.704, 15.652], [6.853, 4.159, 15.976], [4.788, 10.205, 14.312], [1.324, 2.296, 11.631], [7.574, 7.221, 19.495], [7.623, 1.481, 21.912], [4.735, 2.923, 19.97], [8.206, 7.731, 13.453], [5.441, 5.085, 14.476], [0.93, 4.656, 18.016], [2.42, 0.152, 19.702]]}, "structure_after_r2SCAN": {"cell_angstrom": [10.5, 10.5, 31.0], "elements": "Si O O Si Si Si Si O O Si Si O Si O O O O O O Si O O Si O O O O Si O Si O Si O O O O O O Si O O O Si O Si O Si Si O Si O Si Si O O Si O O O O O O O Si O Si O O O O O O O O O Hf Hf Hf O O O Hf O Hf O Hf O Hf Hf Hf O O O Hf O O Hf Hf O O Hf Hf O O O Hf O O Hf O O Hf O O O O O Hf Hf O O Hf O O Hf O O Hf Hf O O O O O O O O O O O Hf O O O La La O O O O La O O La La La O La O La O O O La La O La O O O La O O O", "tags": "000110000011010101110110011001011111011101001111100011011110010010101010121212222212222122112112112121211122111211212122112212222111211211211122111111111111111111111111111111", "positions_angstrom": [[0.76, 0.581, 5.993], [4.452, 4.374, 8.159], [8.65, 3.185, 6.882], [10.361, 4.588, 13.402], [3.922, 5.636, 11.151], [4.683, 7.5, 6.692], [5.706, 1.906, 6.086], [0.191, 9.733, 6.7], [2.17, 0.05, 5.341], [8.631, 1.666, 6.293], [6.887, 5.732, 10.549], [5.882, 9.244, 11.848], [9.533, 9.768, 7.842], [5.385, 6.224, 10.88], [4.379, 6.017, 6.08], [9.656, 0.927, 11.601], [1.183, 1.844, 6.918], [3.325, 8.548, 12.614], [8.786, 5.584, 16.759], [2.07, 2.871, 14.164], [5.341, 3.475, 5.821], [5.608, 10.201, 9.493], [8.259, 7.058, 17.336], [3.704, 10.429, 7.596], [3.813, 7.754, 8.048], [6.466, 1.362, 11.416], [7.985, 5.987, 11.691], [9.352, 4.511, 7.486], [2.787, 3.875, 6.182], [2.657, 9.599, 11.512], [4.206, 8.718, 5.702], [3.701, 9.683, 18.264], [10.227, 10.041, 9.297], [7.354, 7.744, 16.137], [8.515, 0.58, 16.564], [10.379, 6.193, 13.162], [7.197, 1.58, 5.543], [2.985, 9.045, 10.032], [3.628, 3.427, 9.192], [8.015, 10.074, 10.366], [8.646, 0.603, 7.536], [6.82, 4.177, 10.132], [1.56, 3.396, 7.13], [2.054, 3.38, 8.675], [2.63, 7.692, 9.197], [3.182, 2.479, 15.218], [4.62, 6.0, 13.986], [4.909, 8.801, 13.064], [1.082, 7.45, 8.898], [7.62, 7.162, 7.841], [9.89, 1.242, 5.3], [4.726, 0.668, 8.626], [6.518, 10.34, 10.848], [0.97, 6.658, 16.458], [8.622, 8.436, 7.838], [9.676, 9.907, 10.873], [7.344, 6.771, 9.36], [3.911, 1.843, 9.446], [3.762, 4.092, 10.634], [9.582, 4.357, 9.082], [0.354, 4.46, 6.851], [3.618, 5.712, 12.708], [4.675, 0.869, 5.366], [4.265, 4.461, 6.535], [4.399, 0.304, 17.336], [3.661, 10.243, 5.97], [2.837, 6.449, 10.285], [8.454, 5.859, 7.257], [3.722, 6.467, 15.197], [5.608, 1.663, 7.703], [-0.121, 3.863, 11.946], [6.298, 7.531, 6.954], [2.443, 4.241, 21.488], [6.752, 0.802, 25.344], [7.547, 2.313, 19.579], [5.314, 0.801, 23.818], [10.005, -0.414, 17.347], [10.57, 4.296, 23.814], [6.426, 9.55, 23.532], [9.197, 4.295, 25.282], [3.901, 6.056, 23.339], [10.564, 0.8, 23.815], [0.192, 9.654, 15.504], [5.312, 7.802, 23.824], [3.899, 9.554, 23.336], [7.9, 9.549, 24.916], [9.159, 2.541, 23.331], [3.585, 5.972, 21.182], [7.902, 6.049, 24.917], [7.903, 2.546, 24.914], [2.596, 7.822, 21.123], [1.08, 9.917, 11.598], [3.941, 7.806, 25.296], [10.684, 4.952, 16.317], [10.335, 4.314, 21.7], [9.152, 6.051, 23.332], [6.386, 0.812, 20.123], [8.979, 9.524, 21.182], [1.5, 7.801, 25.343], [2.467, 0.785, 21.498], [2.65, 6.051, 24.921], [8.851, 2.6, 21.198], [6.435, 2.549, 23.523], [10.273, 0.741, 21.65], [10.189, 5.812, 19.563], [3.632, 2.545, 21.26], [1.186, 2.548, 23.523], [6.758, 4.297, 25.344], [1.005, 0.917, 19.942], [7.806, 7.665, 21.255], [10.25, 2.561, 19.788], [2.651, 2.549, 24.918], [1.232, 4.3, 14.442], [7.4, 9.619, 19.597], [1.179, 6.051, 23.53], [5.125, 8.017, 21.712], [1.177, 9.552, 23.53], [1.042, 4.242, 19.922], [2.647, 9.552, 24.92], [9.193, 7.801, 25.287], [2.849, 3.032, 12.762], [6.264, 7.853, 20.017], [3.942, 0.801, 25.293], [3.908, 2.547, 23.335], [9.122, 6.059, 21.255], [6.427, 6.052, 23.533], [1.506, 4.298, 25.344], [10.564, 7.802, 23.816], [5.319, 4.298, 23.82], [0.939, 0.833, 17.815], [9.473, 8.076, 17.683], [10.285, 7.853, 21.607], [9.149, 9.552, 23.33], [4.969, 4.246, 21.601], [5.054, 0.693, 21.668], [6.753, 7.8, 25.346], [10.208, 9.786, 19.528], [7.881, 9.581, 14.001], [1.5, 0.804, 25.345], [7.885, 4.464, 21.091], [3.587, 9.543, 21.297], [2.398, 5.722, 19.49], [3.946, 4.3, 25.288], [9.193, 0.796, 25.289], [4.888, 1.803, 13.28], [8.331, 2.613, 10.308], [2.3, 2.556, 19.632], [5.456, 3.704, 17.261], [6.701, 1.748, 14.718], [9.288, 4.117, 14.537], [1.16, 7.615, 19.164], [9.522, 8.43, 11.544], [0.927, 1.786, 13.806], [6.48, 10.042, 15.986], [3.418, 2.575, 17.564], [10.281, 6.37, 10.617], [3.042, 8.501, 17.402], [9.336, 0.779, 14.278], [4.999, 6.294, 19.785], [6.227, 4.321, 19.459], [5.543, 7.369, 13.544], [4.858, 9.357, 19.434], [3.384, 0.509, 11.802], [2.165, 8.138, 15.286], [6.993, 3.824, 15.726], [4.843, 9.911, 14.225], [1.432, 1.874, 11.395], [7.366, 6.681, 18.648], [7.768, 0.777, 21.564], [4.86, 2.244, 19.625], [8.233, 7.472, 13.605], [5.653, 4.772, 14.113], [1.085, 3.976, 17.662], [2.555, -0.496, 19.389]]}, "run_times": ["melt and quench of 2 cells with the learned potential PET-MAD, 64 runs (174 atoms): 2,395 to 6,739 s each on 4 vCPUs (AMD EPYC, Intel Xeon).", "r²SCAN relaxation, 128 runs (174 atoms): 139 to 1,175 s each on 16 vCPUs (AMD EPYC, Intel Xeon).", "HSE06 single point, 4 runs (174 atoms): 492 to 1,382 s each on 16 vCPUs (AMD EPYC, Intel Xeon)."]}